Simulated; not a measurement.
{"property": "adsorption energy beyond DFT", "adsorbate": "TiCl4", "adsorbate_name": "titanium tetrachloride", "adsorbate_formula": "Cl4Ti", "surface": "bare cubic TaN(100), distorted", "series": ["Adsorption of compounds of Ti on bare cubic TaN(100), distorted, changing the ligands", "Adsorption of the compounds MCl4 on bare cubic TaN(100), distorted, changing the central atom M", "Adsorption of TiCl4 on the bare (100) faces of cubic nitrides and carbides, changing the compound"], "definition": "The energy of the slab with one adsorbate, less those of the relaxed clean slab and the free adsorbate, so that a negative one means binding. It has no zero-point, thermal or spin–orbit term.", "slab": "The slab was cut from the bulk crystal, with 3 atomic layers. The lowest is held at the bulk's places. The best arrangements from annealing with the learned potential PET-MAD-S were at most 0.01 eV lower in DFT. Its cell has 48 Ta and 48 N, and one adsorbate on one side, which is 0.65 per nm².", "structures": "A value beyond DFT is from single points on r²SCAN+rVV10's lattice and structures, and not at its own minimum. The structure with the adsorbate is the lowest found in which it stays whole, from poses that learned potentials proposed. Its Ti is bonded to 1 N and 2 Ta of the surface; 4 of its Cl are each bonded to 1 Ta of the surface.", "methods": {"RPA": "Exact exchange and the RPA's correlation on PBEsol's orbitals, with PAW, cutoffs of 570 eV for the orbitals and 200 eV for the response, and the DFT code's own corrections for that cutoff and for the mesh. It takes the whole slab, without spin, in a cell 20 Å high, with a shifted 2×2 mesh, and the free adsorbate in a box. The slab has Fermi–Dirac smearing of 0.1 eV.", "the functionals": "Plane-wave PAW DFT, with a dipole correction and Gaussian smearing of 0.2 eV, extrapolated to none. r²SCAN+rVV10 relaxed the slabs at a cutoff of 570 eV with a Γ-centred 3×3 mesh. rev-vdW-DF2 and vdW-DF2 each relaxed the lowest structure and its references again, with no search of its own (so a looser form may be lower in it) and with the slab scaled to its own lattice, at 510 eV (570 for vdW-DF2). The free adsorbate is in a box, at Γ with 0.01 eV of smearing. The DFT code's cutoffs are the middle of a smooth edge, and its single points have its search for lower electronic states. The slab's runs have no spin, and that with the adsorbate was tested for a magnetic state."}, "known_errors": {"beyond DFT": "This sort of face and adsorbate is unchecked against measurements. In tests of convergence alone, a finer mesh or a higher response cutoff moved the RPA by 0.01 eV (1%) on average.", "the functionals": "Against 5 measured energies of small molecules on RuO₂, IrO₂ and TiN, r²SCAN+rVV10 failed our check. It missed them by 0.47 eV on average (41% of their mean), mostly binding too strongly. The other methods' errors in the energies were 31% in rev-vdW-DF2, 17% in vdW-DF2 and 36% in RPBE. None of those adsorbates had Cl or Ti. Against the RPA on its own structures, on Cu, Ru, Mo and TiN, r²SCAN+rVV10 bound molecules more strongly by 0.42 eV on average (44%, in 38 cases), and atoms and radicals by 0.45 eV (12%, in 17). rev-vdW-DF2 did so by 21% and 13%. In 70 random cases, two searches that were at least as thorough as this one differed by over 0.05 eV in five (by up to 1.2 eV, or about 50%), and in a sixth only one of them found a minimum with the molecule whole. So a lower structure is missed in a few per cent or more. In 25 cases, 1.3 to 2 times the area moved the energy by 0.02 eV on average (1%), and 0.19 at most. On ten metallic faces two more held layers moved CO's and O's energies by 0.06 eV on average (2%), and by 0.13 at most. "}, "notes": ["Real cubic TaN has vacancies. This perfect, thin slab distorts, which lifts one top N in four and lowers the energy by about 0.17 eV for each top Ta. That pattern is this cell's, not a measured one, and an adsorbate can change it.", "The energies here count from a higher, metastable form."], "adsorption_energy_eV": {"RPA": -5.18, "r²SCAN+rVV10": -5.31, "rev-vdW-DF2": -4.71, "vdW-DF2": -3.7}, "agreement": "All the methods agree on the sign.", "structure": {"about": "In Å, from the slab's nearest atom, with z along the outward normal.", "cell_ang": [[12.409, 0.0, 0.0], [0.0, 12.409, 0.0], [0.0, 0.0, 26.0]], "adsorbate": ["Ti -0.33 0.00 2.00", "Cl 1.43 -1.67 2.43", "Cl -1.98 1.67 2.50", "Cl -1.98 -1.67 2.50", "Cl 1.43 1.67 2.43"], "nearest_atoms_of_the_slab": ["N 0.00 0.00 0.00", "Ta -1.72 -1.44 0.06", "Ta -1.72 1.45 0.06", "Ta 1.41 -1.69 -0.08", "Ta 1.41 1.69 -0.08", "N 2.94 -3.19 0.07", "N 2.94 3.19 0.07", "N -0.23 -3.13 0.12", "N -0.24 3.13 0.12", "N -3.32 -3.13 -0.02", "N -3.32 3.13 -0.02", "N 2.98 0.00 -0.01", "N -3.39 0.00 -0.03"]}, "run_times": ["the RPA on PBEsol's orbitals, in the DFT code, 2 runs (96 to 101 atoms): 357 to 545 s each on one H200.", "the RPA on PBEsol's orbitals, for the free adsorbate, in the DFT code (5 atoms): 21 s on one H200."]}